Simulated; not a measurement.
{"formula": "CaLa3Au2", "space_group": "Pmc2_1", "property": "optical response and colour of a metal", "method": {"name": "r²SCAN", "program": "dft", "known_error": "In our tests on 21 metals, its reflectance near 633 nm missed the measured one by 4 percentage points in the median, but by 19 to 28 in copper, TiN and AuAl₂, and in an earlier test by 38 in VN."}, "notes": ["The spectrum is that of independent particles, without local fields or spin–orbit coupling. The free electrons' damping isn't calculated, but taken as 0.1 eV. The transitions between bands are smeared by 0.1 eV, and their lifetimes, which would smooth peaks and dips, are left out.", "A reflectance is a flat surface's at normal incidence, and the colour is that of its mirror reflection in daylight. They and ε are means over polarisations. The film is free-standing and has that mean ε, and the sunlight is AM1.5G. The sphere is far smaller than the wavelength, and a value for a range is a mean over photon energy.", "r²SCAN puts the filled d bands of Au too high, so any transitions from them begin too low, in a true metal by some tenths of an eV. r²SCAN misplaces the f levels of La, so the transitions from or to them are unreliable.", "The lowest plasmon is taken as the first energy at which ε₁ rises through zero with an ε₂ under 2, or under 5 if that zero is sharp. The strongest peak of energy loss can lie far higher. Over 8 eV ε₁ often grazes zero, so the plasmon can be many eV wide, and another zero could have counted. Its energy hasn't been tested against measurement."], "structure": {"cell": {"a": 5.152, "b": 9.356, "c": 7.543}, "sites": [["Ca", "2a", 0, 0.075, 0], ["La", "2a", 0, 0.3388, 0.3565], ["La", "2b", 0.5, 0.1656, 0.66], ["La", "2b", 0.5, 0.4145, 0.0126], ["Au", "2a", 0, 0.3422, 0.7626], ["Au", "2b", 0.5, 0.1508, 0.2571]], "relaxed_in": "r²SCAN", "starting_structure": "a calculated one from the Alexandria database"}, "values": {"unscreened_plasma_energy_of_free_electrons_eV": 2.3, "least_unscreened_plasma_energy_over_polarisations_eV": 1.99, "polarisation_of_plasmon_and_onset": "along a", "lowest_plasmon_eV": 11.02, "interband_onset_eV": null, "reflectance_percent": {"450 nm": 52, "550 nm": 59, "633 nm": 63, "650 nm": 63}, "permittivity_at_633_nm": {"ε1": -8.3, "ε2": 17}, "interband_ε2": {"0.5 eV": 58, "0.75 eV": 42, "1 eV": 31, "1.25 eV": 28, "1.5 eV": 28, "2 eV": 16, "3 eV": 6.7, "5 eV": 5.6}, "plasmonic_quality_−ε1/ε2_at_633_nm": 0.48, "colour_CIELAB": {"L*": 82, "a*": -1, "b*": 7, "C*": 7}, "sunlight_absorbed_by_an_opaque_piece_percent": 40, "daylight_through_a_10_nm_film_percent": 31, "width_of_hyperbolic_range_eV": 0.0, "absorption_of_a_small_sphere_in_water_um2_per_um3": {"400 to 700 nm": 26, "700 to 1350 nm": 5.1}, "mean_interband_ε2_from_800_to_2500_nm": 35}, "ground_state": {"method": "r²SCAN", "program": "dft", "energy_above_hull_meV_per_atom": 12, "magnetic_order": "none"}, "notes_on_the_results": {"notes": ["The free electrons' plasma energy is 2.30 eV (2.5 along a, 2.0 along b and 2.3 along c). The plasmon is given for light polarised along a, where the crystal conducts best. That polarisation's ε₁ first rises through zero at 0.95 eV, but with an ε₂ of 24 that is too damped to count as a plasmon. The lowest zero that is sharp, or has little loss, is the plasmon at 11.02 eV.", "Up to 8 eV, the mean ε₂ of the transitions between bands has a local peak of 6.8 at 4.4 eV. For light polarised along a, the ε₂ of the transitions between bands is already over 1 at 0.3 eV, the lowest energy that is looked at, so no onset is given. A clear window, in which it stays under 1 just above the plasmon, is looked for only where the plasmon lies under 5 eV.", "At 633 nm, depending on the polarisation, it reflects 64% along a, 61% along b and 62% along c, a contrast of 3 points.", "Between 0.5 and 5 eV, a small sphere of it in water absorbs with its most prominent peak at 3.39 eV, where its cross-section for each volume is 59 μm² per μm³ and ε is −1.5 + 4.8i for the polarisation that absorbs most. The sphere's plasmon needs ε₁ near −3.5 and a small ε₂.", "From 0.95 eV to 1.55 eV, ε₁ is negative for one polarisation and positive for another, and that is the widest of several such stretches. But to count as hyperbolic it has to be larger in size than ε₂ in both, and no such range is 0.05 eV wide. Within that stretch it comes nearest at 1.06 eV, where ε is 3.7 + 26i along a, −3.4 + 31i along b and −4.6 + 33i along c."]}, "run_times": {"this_property": ["r²SCAN single point with independent-particle optics (12 atoms, 168 k-points, 84-point k-mesh for the optics, 263 bands, k·p interpolation between the k-points): 3.1 min on 4 vCPUs (AMD EPYC)."]}}